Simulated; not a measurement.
{"formula": "C4H12N6O3", "space_group": "P-1", "property": "spin–orbit splittings at the band edges", "method": {"name": "r²SCAN with spin–orbit coupling", "program": "dft", "known_error": "In our tests on 11 semiconductors with no atom heavier than tellurium, r²SCAN's split-off energies were typically 5% under the measured ones (in Carrier and Wei, arXiv:cond-mat/0403409), while its gaps are usually too narrow, and its spin splittings have had only one test against measurement (Sakano et al., arXiv:1205.3005)."}, "notes": ["The bands, and so the gap, were made self-consistent with spin–orbit coupling, with no atom moved.", "The crystal has an inversion, which with time reversal keeps every level twofold, so no band's spins are split.", "Coordinates of k are in the reciprocal axes of the conventional cell.", "The remaining notes are on the crystal's structure and ground state.", "In a crystal of molecules, the gap in r²SCAN+rVV10 was typically 35 to 45% narrower than by G₀W₀ in our tests."], "structure": {"cell": {"a": 6.997, "b": 7.465, "c": 8.686, "alpha": 77.51, "beta": 73.39, "gamma": 85.83}, "sites": [["C", "2i", 0.1167, 0.3915, 0.2809], ["C", "2i", 0.2544, 0.5573, 0.9943], ["C", "2i", 0.3185, 0.6645, 0.2194], ["C", "2i", 0.3367, 0.7546, 0.4565], ["H", "2i", -0.0393, 0.4237, 0.2836], ["H", "2i", 0.133, 0.3791, 0.4035], ["H", "2i", 0.1381, 0.6506, 0.9614], ["H", "2i", 0.1339, 0.9215, 0.3687], ["H", "2i", 0.158, 0.262, 0.2399], ["H", "2i", 0.2111, 0.9952, 0.519], ["H", "2i", 0.2368, 0.423, 0.9705], ["H", "2i", 0.3372, 0.8659, 0.0102], ["H", "2i", 0.3999, 0.6107, 0.9191], ["H", "2i", 0.4114, 0.8134, 0.6488], ["H", "2i", 0.4628, 0.9059, 0.1466], ["H", "2i", 0.5167, 0.6071, 0.5866], ["O", "2i", 0.1035, 0.1384, 0.6861], ["O", "2i", 0.1235, 0.1687, 0.924], ["O", "2i", 0.3262, 0.9833, 0.7927], ["N", "2i", 0.1818, 0.0983, 0.8024], ["N", "2i", 0.2295, 0.9105, 0.4383], ["N", "2i", 0.2441, 0.5359, 0.1669], ["N", "2i", 0.3456, 0.6248, 0.3699], ["N", "2i", 0.384, 0.8202, 0.1126], ["N", "2i", 0.4329, 0.7245, 0.5719]], "relaxed_in": "r²SCAN+rVV10", "starting_structure": "a measured one from the Crystallography Open Database"}, "values": {"r²SCAN_gap_without_the_coupling_eV": 3.73, "r²SCAN_gap_with_the_coupling_eV": 3.73, "valence_top_at": "zone-boundary point k = (0.5, 0, 0.5)", "conduction_bottom_at": "near k = (0.42, 0.42, −0.25)", "valence_spin_splitting_meV": 0, "valence_spin_splitting_coefficient_α_eV_Å": 0, "conduction_spin_splitting_meV": 0, "conduction_spin_splitting_coefficient_α_eV_Å": 0}, "ground_state": {"method": "r²SCAN+rVV10", "program": "dft", "energy_above_hull_meV_per_atom": 258, "magnetic_order": "none"}, "notes_on_the_results": {"notes": ["Without the coupling, neither edge is a threefold level that lies clear of the other bands, so no split-off energy is given.", "The remaining notes are on the crystal's structure and ground state.", "Its volume ends 6% smaller than in the measured structure from which it began. The calculation leaves out thermal and zero-point expansion."]}, "run_times": {"this_property": ["r²SCAN single point, 2 runs (50 atoms): 4 s (32 k-points) and 14 s (100 k-points) on 16 vCPUs (AMD EPYC).", "r²SCAN single point with band energies, 3 runs (50 atoms, 32 k-points): from 17 s (bands at 15 k-points) to 23 s (bands at 93 k-points) on 16 vCPUs (Intel Xeon), summing to 62 s.", "r²SCAN+SOC single point with band energies (50 atoms, 32 k-points, with a search for the band edges over many further k-points): 21 s on 16 vCPUs (AMD EPYC).", "Together these used 27 vCPU-minutes."]}}